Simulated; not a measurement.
{"formula": "Ti4CON2", "space_group": "P2/m", "property": "orbital make-up of the electronic states", "method": {"name": "r²SCAN, with Löwdin's projections of the states", "program": "our DFT code", "known_error": "In our tests on 61 crystals, our DFT code and VASP agreed within 0.05 eV on a centre and 1 point on a share nine times in ten, but another choice of orbitals often changes a share by 10 to 60% of itself, and typically moves a centre by 0.1 eV, or by 0.3 for an early metal's d and 0.7 for a metal's p."}, "notes": ["Our DFT code projects the states on free atoms' orbitals, made orthogonal by Löwdin's method, and our own script averages over energy, so counts and shares are approximate.", "A shell's centre is the mean energy of the middle 80% of its filled states, over all its element's atoms, and its marks are the means around their 10% and 90% points. Its count includes its share of the bonds, so a formally empty shell has one too.", "What a shell has below the lowest energy that is counted, as in the 2s bands of N, O and F, is left out, so its count can be short.", "Energies are from the Fermi level, and states are counted down to −12 eV. A shell may have gaps between its marks, so its centre is a mean and needn't be a level. Weight in a distant band can pull a mark far out, and the centre too.", "Densities of states are of both spins, and are converged to about 5%, except beside narrow peaks and in dips. Those at the Fermi level are averaged over about 0.1 eV, so beside a steep edge they take in its tail.", "The rest of the states lies in shells that aren't named, such as most elements' outer s, or in no orbital, as between the atoms. Most metals' empty p shells aren't projected on, so their neighbours' counts and shares take in part of that weight."], "structure": {"cell": {"a": 5.213, "b": 3.011, "c": 5.25, "beta": 109.44}, "sites": [["Ti", "2m", 0.2641, 0, 0.7689], ["Ti", "2n", 0.2546, 0.5, 0.2404], ["C", "1a", 0, 0, 0], ["O", "1f", 0, 0.5, 0.5], ["N", "1e", 0.5, 0.5, 0], ["N", "1g", 0.5, 0, 0.5]], "relaxed_in": "r²SCAN", "starting_structure": "a calculated one from the Alexandria database"}, "values": {"filled_shells": {"Ti 3d": {"electrons_per_atom": 2.5, "centre_eV": -3.85, "lower_mark_eV": -7.3, "upper_mark_eV": -0.4}, "C 2p": {"electrons_per_atom": 3.4, "centre_eV": -4.0, "lower_mark_eV": -6.1, "upper_mark_eV": -2.5}, "O 2p": {"electrons_per_atom": 5.0, "centre_eV": -6.88, "lower_mark_eV": -7.9, "upper_mark_eV": -4.8}, "N 2p": {"electrons_per_atom": 4.2, "centre_eV": -5.63, "lower_mark_eV": -7.1, "upper_mark_eV": -3.9}}, "states_at_the_fermi_level_per_eV_per_atom": 0.37, "mean_states_per_eV_per_atom_in_ranges_from_the_fermi_level": {"−1.5 to 0 eV": 0.28, "−0.3 to 0 eV": 0.33, "0 to 0.3 eV": 0.41, "0 to 1.5 eV": 0.62}, "shares_at_the_fermi_level_percent": {"Ti 3d": 88, "N 2p": 5, "C 2p": 3, "O 2p": 3, "the rest": 2}, "states_at_the_fermi_level_per_eV_per_atom_of_its_element": {"Ti 3d": 0.65, "C 2p": 0.088, "O 2p": 0.077, "N 2p": 0.075}}, "ground_state": {"method": "r²SCAN", "program": "our DFT code", "energy_above_hull_meV_per_atom": 17, "magnetic_order": "none"}, "notes_on_the_results": {"notes": ["Within 1.5 eV of the Fermi level the density of states, per eV and atom and averaged over about 0.1 eV, is highest (1.11) at the upper end of that range. Within 1.5 eV of the Fermi level it is lowest (0.17) at the lower end of that range."]}, "run_times": {"this_property": ["Our DFT code, r²SCAN single point with density of states (8 atoms, 588 k-points, 4,004-point k-mesh for the density of states): 21 s on 16 vCPUs (AMD EPYC)."]}}